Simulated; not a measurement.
{"formula": "La2Ni2Pt5In", "space_group": "P4/mbm", "property": "plasma frequency and Fermi velocity", "method": {"name": "r²SCAN", "program": "The DFT code and BoltzTraP2 26.3.1", "known_error": "In our tests on 28 metals, its plasma frequencies missed the measured ones by 13% in the median and were mostly too high, most of all in the magnets Fe and FeSn, at 1.7 and 2.6 times the measured."}, "notes": ["BoltzTraP2 interpolated the bands from 7200 irreducible k-points. The sums over the Fermi surface are at 300 K, without spin–orbit coupling. The plasma frequency is Drude's, unscreened. All electrons are taken to have one mean free path λ, which isn't calculated. Correlations that make electrons heavier are left out."], "structure": {"cell": {"a": 9.419, "c": 4.024}, "sites": [["La", "4g", 0.1758, 0.6758, 0], ["Ni", "4g", 0.3776, 0.8776, 0], ["Pt", "2c", 0, 0.5, 0.5], ["Pt", "8j", 0.0681, 0.2123, 0.5], ["In", "2a", 0, 0, 0]], "relaxed_in": "r²SCAN", "starting_structure": "a calculated one from the Alexandria database"}, "values": {"plasma_frequency_eV": 2.63, "rms_fermi_velocity_1e5_m_per_s": 2.51, "resistivity_times_mean_free_path_1e-16_ohm_m2": 21.8, "lowest_plasma_frequency_eV": 2.48, "highest_plasma_frequency_eV": 2.9, "resistivity_times_mean_free_path_along_best_axis_1e-16_ohm_m2": 17.4, "resistivity_times_mean_free_path_along_worst_axis_1e-16_ohm_m2": 24.9}, "ground_state": {"method": "r²SCAN", "program": "dft", "energy_above_hull_meV_per_atom": 10, "magnetic_order": "none"}, "notes_on_the_results": {"notes": ["The plasma frequency is 2.48 eV in the ab plane and 2.90 along c, with a root mean square of 2.63. On their own k-mesh, these sums have 0.75 states per eV and atom at the Fermi level.", "The resistivity times λ is 24.9 × 10⁻¹⁶ Ω m² in the ab plane and 17.4 along c, with a harmonic mean of 21.8."]}, "run_times": {"this_property": ["r²SCAN single point with band energies, 30 runs (20 atoms, 126 k-points): from 12 s (bands at 72 k-points) to 3.6 min (bands at 320 k-points) on 16 vCPUs, summing to 35 min.", "BoltzTraP2, band interpolation and Boltzmann transport, 6 runs (20 atoms, 14 bands): from 3 s (36 irreducible k-points) to 80 s (2,704 irreducible k-points) on 4 vCPUs (AMD EPYC), summing to 1.8 min.", "BoltzTraP2, band interpolation and Boltzmann transport (20 atoms, 14 bands, 7,200 irreducible k-points): 5.3 min on 32 vCPUs (AMD EPYC).", "Together these used 12 vCPU-hours."]}}